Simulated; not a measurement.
{"formula": "C7H2AgI3O2", "space_group": "P2_1/c", "property": "relaxed structure and formation energy", "method": {"name": "r²SCAN+rVV10", "program": "dft", "known_error": "On molecular and organic crystals with hydrogen in our tests, none with a Hubbard U, it put 14 formation energies 0.1 eV per atom below their measured enthalpies, and made volumes 5% too small, on average. Its competing phases and elements may have used any of our builds. Put on one zero, their energies agreed within 0.13 meV per atom in nine of ten, but about one magnetic run in fifty ended in another state."}, "notes": ["The values with spin–orbit coupling rest on a further run, with no atom moved. All the others leave it out.", "The hull is built from a list of measured and predicted phases of these elements, in the same method. Most of those were relaxed by a learned potential and then loosely by DFT, which in a few left the potential's cell as it was.", "In our tests the cohesive energies of 22 transition metals missed by 0.4 eV per atom on average, and a compound carries its elements' errors in proportion.", "An organic compound can lie far above the hull and still keep, since its bonds change only over high barriers.", "The groups are judged by their atoms' distances, and leave out bonds to metals.", "A label such as H1 counts that element's sites, in the structure's order.", "Our list of phases has no other structure of this formula, so none was compared.", "r²SCAN+rVV10 puts Cu's and Ag's filled d levels too high, so such a compound's gap is typically 1 to 2 eV too narrow, and can close."], "values": {"formation_energy_eV_per_atom": -0.038, "energy_above_hull_meV_per_atom": 350, "cohesive_energy_eV_per_atom": 4.83, "band_gap_eV": 2.42, "gap_is_direct": false, "least_direct_gap_eV": 2.56, "density_g_per_cm3": 3.89, "volume_Å3_per_atom": 17.28, "magnetic_order": "none", "formation_energy_with_spin_orbit_eV_per_atom": -0.034, "band_gap_with_spin_orbit_eV": 2.41, "least_direct_gap_with_spin_orbit_eV": 2.5, "covalent_groups_of_non_metals_per_formula_unit": {"C7H2I3O2": 1}, "dimensions_of_bonding": 2, "is_polar": false, "nearest_neighbours_Å": {"H–C": 1.08, "C–O": 1.25, "C–C": 1.39, "C–I": 2.1, "Ag–O": 2.23}, "neighbours": {"Ag": "3 O (1 at 2.23, 1 at 2.26 and 1 at 2.53 Å), 1 Ag at 2.79 Å and 1 I at 3.01 Å [AgO₃I, with angles of 72 to 158°; 2 more I at 3.48 to 3.58 Å]", "H1 and H2": "1 C at 1.08 Å", "C1": "2 O at 1.25 and 1.26 Å (126° apart) and 1 C at 1.51 Å", "C2, C4 and C7": "2 C at 1.39 to 1.40 Å (119 to 121° apart) and 1 I at 2.10 Å", "C3": "3 C (1 at 1.39, 1 at 1.40 and 1 at 1.51 Å)", "C5 and C6": "1 H at 1.08 Å and 2 C at 1.39 Å (C–C–C 119 to 120°)", "O1": "1 C at 1.26 Å and 2 Ag at 2.26 and 2.53 Å", "O2": "1 C at 1.25 Å and 1 Ag at 2.23 Å (C–O–Ag 123°)", "I1": "1 C at 2.10 Å and 1 Ag at 3.01 Å (C–I–Ag 108°)", "I2 and I3": "1 C at 2.10 Å"}, "shortest_distances_of_other_pairs_Å": {"Ag–C": 3.09}, "lowest_mixture_of_other_formulas": [{"formula": "C", "share_of_atoms": 0.433}, {"formula": "H2O", "space_group": "R-3", "share_of_atoms": 0.2, "formation_energy_eV_per_atom": -1.067, "structure_is_from": "the Materials Project"}, {"formula": "AgI", "space_group": "P6_3mc", "share_of_atoms": 0.133, "formation_energy_eV_per_atom": -0.269, "structure_is_from": "the Materials Project"}, {"formula": "I2", "share_of_atoms": 0.133}, {"formula": "CO2", "space_group": "Pa-3", "share_of_atoms": 0.1, "formation_energy_eV_per_atom": -1.384, "structure_is_from": "the Materials Project"}], "energy_above_that_mixture_meV_per_atom": 350}, "structure": {"cell": {"a": 12.939, "b": 5.714, "c": 16.325, "beta": 120.77}, "sites": [["Ag", "4e", 0.0194, 0.1984, 0.0559], ["H", "4e", 0.2816, 0.104, 0.6818], ["H", "4e", 0.411, 0.2076, 0.4736], ["C", "4e", 0.1385, 0.7409, 0.1646], ["C", "4e", 0.2131, 0.6345, 0.3386], ["C", "4e", 0.2132, 0.5985, 0.2537], ["C", "4e", 0.2823, 0.0124, 0.9162], ["C", "4e", 0.2847, 0.077, 0.7487], ["C", "4e", 0.3571, 0.1816, 0.9124], ["C", "4e", 0.358, 0.2113, 0.8285], ["O", "4e", 0.0752, 0.6261, 0.0887], ["O", "4e", 0.1463, 0.5408, 0.672], ["I", "4e", 0.1061, 0.6022, 0.8474], ["I", "4e", 0.2729, 0.0112, 0.0408], ["I", "4e", 0.464, 0.0189, 0.3227]], "relaxed_in": "r²SCAN+rVV10", "before_relaxation": {"source": "a measured one from the Crystallography Open Database", "space_group": "P2_1/c", "cell": {"a": 13.33, "b": 5.72, "c": 16.477, "beta": 121.14}, "sites": [["Ag", "4e", 0.0188, 0.2048, 0.0575], ["H", "4e", 0.286, 0.08, 0.688], ["H", "4e", 0.401, 0.23, 0.455], ["C", "4e", 0.1371, 0.7451, 0.1631], ["C", "4e", 0.2114, 0.6335, 0.3365], ["C", "4e", 0.2117, 0.6012, 0.2522], ["C", "4e", 0.278, 0.0125, 0.9123], ["C", "4e", 0.2835, 0.0713, 0.7475], ["C", "4e", 0.3515, 0.1798, 0.909], ["C", "4e", 0.3541, 0.2051, 0.8259], ["O", "4e", 0.0736, 0.6304, 0.0887], ["O", "4e", 0.145, 0.5398, 0.6691], ["I", "4e", 0.1052, 0.6047, 0.8441], ["I", "4e", 0.2703, 0.0119, 0.0368], ["I", "4e", 0.4599, 0.032, 0.3207]]}}, "measured": ["Measured at 296 K: a = 13.330 Å, b = 5.720 Å, c = 16.477 Å and β = 121.14° (Inorganic Chemistry, 2000; COD 4320938). The relaxed volume is 3.6% smaller. In the measured cell, the relaxed fractional coordinates put every atom but H within 0.09 Å of its measured place, and every H within 0.30 Å. A measured place of H is often rough, above all where it was found with X-rays, which hardly see H and put it too near the atom that it is bonded to."], "notes_on_the_results": {"notes": ["DFT reaches this structure both by itself and after a learned potential has taken the relaxation's first steps. No distortion of lower symmetry was looked for, except any that an order of spins or orbitals brings, so the crystal may be unstable against one.", "Through its 3 O and 1 I, Ag shares an edge with 1 Ag. That count leaves out C.", "The strongest bonds, judged by their lengths, form layers, and the shortest contact between those is H–H at 3.11 Å. Between atoms other than H it is C–C at 3.92 Å.", "The formation energy is relative to fcc Ag, H₂ molecules, graphite, O₂ molecules and solid I₂.", "No moments survive from a start with parallel spins.", "The band gap is indirect, from the zone-boundary point k = (0.5, 0.5, 0) to Γ. The least direct gap lies at Γ. Here k is in the reciprocal axes of the conventional cell."]}, "run_times": {"relaxation_and_ground_state": ["The learned potential PET-MAD, first guess at the structure, which DFT may not use (60 atoms): 21 s on 4 vCPUs (Intel Xeon).", "r²SCAN+rVV10 single point, 3 runs (60 atoms): from 17 s (8 k-points) to 23 s (12 k-points, spin-polarised) on 16 vCPUs, summing to 63 s.", "r²SCAN+rVV10 relaxation, 3 runs (60 atoms): from 24 s (40 k-points, 2 steps) to 41 s (12 k-points, 10 steps) on 16 vCPUs, summing to 1.7 min.", "r²SCAN+rVV10 single point with band energies, 3 runs (60 atoms, 12 k-points): from 16 s (bands at 10 k-points) to 39 s (bands at 46 k-points) on 16 vCPUs, summing to 85 s.", "r²SCAN+rVV10+SOC single point with band energies (60 atoms, 8 k-points, bands at 12 k-points): 57 s on 16 vCPUs (AMD EPYC).", "Together these used 83 vCPU-minutes."]}}